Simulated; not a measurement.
{"property": "capture of carriers at a defect's level", "host": "Hf₀.₅Zr₀.₅O₂ in hafnia's polar orthorhombic form, with Hf and Zr in alternate (001) planes", "formula": "HfZrO4", "space_group": "Pc", "defect": "Sr on a site of Hf next to W on a site of Hf", "symbol": "Sr_Hf–W_Hf", "level": "(-1/-2)", "method": "Every value is calculated by DFT, and not measured, in our plane-wave PAW DFT code. Each is under its method's name: the screened hybrid HSE06; DD-r²SCAN, which is r²SCAN with a share of 1/ε∞ = 0.205 of unscreened exact exchange; the middle-range hybrid HISS; or plain r²SCAN, whose gap is too narrow. The cell has 144 sites, on r²SCAN's lattice, with one mean-value k-point and smooth cutoffs centred on 510 eV (HSE06 and HISS) and 540 eV (DD-r²SCAN and r²SCAN). Each charge's start came from a search of many sites, shapes and spins in r²SCAN and HSE06, on an earlier build. HSE06 relaxed those starts. To find two states that a downhill path joins, one charge's structure is then given the other charge and relaxed. Each method relaxed both states at those spins, and followed each along the line through the minima, with closed shells kept unpolarised. Lower electronic states were searched for at both minima's structures, and not at the other points. The points take a looser SCF tolerance than the default, which moved a test's energy by under 0.2 meV. Where the carrier leaves its orbital on the defect, the difference of the two curves is extended as a straight line. Levels have Kumagai and Oba's correction (Phys. Rev. B 89, 195205), and count from that method's own band edges. The ions beyond the cell are added, as a second vibration that a point charge displaces, to the relaxation energies, Huang–Rhys factors, light, barriers and cross-sections. Cross-sections follow Alkauskas, Yan and Van de Walle (Phys. Rev. B 90, 075202), on each method's anharmonic curves. All take HSE06's electron–phonon coupling with the bands within 26 meV of the edge, uncorrected for the cell's charge, and a point charge's Sommerfeld factor at HSE06's harmonic mean mass. That analysis is by our own code. There is no spin–orbit coupling, dispersion term, vibrational entropy or narrowing of the gap by vibrations.", "lab_check": {"result": "This kind missed most of the marks that were set before it was compared with measurements. Only its levels passed. The figures are HSE06's, mostly for Si, Ge and GaN, and no gate oxide or silicon nitride was checked.", "levels": "Passed in HSE06 and DD-r²SCAN, and missed in the other two. 55 of 57 were found, and missed by 0.13 eV on average (10% of the gap), and by up to 0.67. DD-r²SCAN's missed by 0.13, HISS's by 0.18 and r²SCAN's by 0.28. Differences within a host missed by 0.14 eV, which is 90% of their mean size, though those over 0.2 eV had the right sign in 93% of pairs. The only three in oxides (Ga₂O₃ and ZnO) were all about 0.4 eV too shallow (34 to 71% of their depth). HSE06's gaps of GaN and AlN are 8% too narrow, and the other hybrids' 5 to 16% too wide. Oxides' gaps may be further off.", "relaxation_energies": "Missed. 20 were too large by 0.17 eV on average (53% of the measured mean), as an offset and not a factor, and the other hybrids' were larger still. In GaN about 0.07 eV of that comes from how the measured ones are defined. Changes within a host were good to 28%, and those over 0.1 eV had the right sign in 96% of pairs. Ten phonon energies were 37% too low, largely as they leave out the ions beyond the cell.", "light": "Missed. All 16 energies were too low, by 0.45 eV on average (17%; DD-r²SCAN's missed by 12% and HISS's by 11%) and by up to 1.3 in ZnO, though changes over 0.2 eV within a host all had the right sign. Ten widths in GaN were within 11% on average, but their order was unreliable.", "cross_sections": "Missed badly. 30 of 44 got a value. The 16 that release under three times their relaxation energy were off by a median factor of 10, and by up to 10⁵. The other 14 were off by a median factor of about 6,000, and by up to 10¹⁰ or more, nearly all too low, as were all 7 at attractive centres.", "barriers": "Missed. The cross-sections' own had a value for only 11, which missed by 0.02 eV on average, or as much as their size. Of the 16 classical barriers on the curves, 8 were under 0.1 eV, and the rest were 0.12 to 2.3 eV. So a high barrier or a small cross-section here doesn't show that the real capture is slow."}, "known_error": "A random sample, of 69 levels of 25 defects, was repeated in HSE06 in a cell about twice as large, at one k-point. In gaps over 2 eV the levels moved by 0.3% of the gap on average, the relaxation energies by 1.5% of their mean and the barriers by 5% of theirs. In narrower gaps those were 1.3%, 7% and 27%, the last mostly in a few cases. Cross-sections typically moved under twofold, but at worst by over 10⁵ (in Ge). By the later, fuller set of those repeats, about one in nine distances between the minima, and one in seven Huang–Rhys factors, moved by 10% or more. Searching 26 crossings in all coordinates changed their barriers by about 20% of their mean, and lowered 5 by over 0.1 eV. In a small cell, VASP's HSE06 repeated 172 sums of the two relaxation energies to 0.3% of their mean in the wider gaps, and to 0.5% in the narrower. In one more it ended in another electronic state, and was 55% higher. A barrier that rests on an extended curve is rough. Searching 61 defects again, with three times the random moves, found a lower state at 7 of their 183 stable charges (4%).", "definitions": "Q is the mass-weighted distance along the straight line from the higher charge's minimum (x = 0) to the lower's (x = 1). A charge's relaxation energy is its energy at the other's structure above its own minimum. Its phonon energy is from the cell's curvature along Q about that minimum, and its Huang–Rhys factor counts the phonons in its relaxation. A barrier on the curves is the least classical energy at which the two states meet, with the carrier at its band's edge. Tunnelling or a crossing off the line can make a real activation energy far lower, and a repulsive centre's field adds to it. Marcus's is (released − λ)²/4λ, for the mean relaxation energy λ, where the two are within twofold. A capture is inverted if it releases more than the final charge's relaxation energy. Light's energies are vertical ones, between the level and that band's edge. They're given where they lie in the gap and both charges keep the carrier on the defect, and don't show that it glows. A width is at half height, for a Gaussian. It takes one vibration along the line for all those in the cell, and so is narrower than they would give wherever soft and stiff ones both take part. A cross-section is for direct capture by many phonons alone, into one final structure, and is the coefficient over √(3kT/m), with the density-of-states mass. It leaves out capture through excited or hydrogen-like states, other vibrations, Auger capture and light, so a real one can be far larger. The carrier is taken to be in its band, though many oxides trap holes by themselves. A host's atom between the sites, with an empty site beside it, has sometimes just swung aside by about 1 Å, with its bonds whole. A small v is a vacancy.", "notes_with_values_in_HSE06_unless_they_name_another_method": ["In this host HSE06 traps a hole with no defect, about 0.35 eV from its band's edge. So a defect binds one only by as much as its level is deeper than that.", "Some of these results are doubtful; see the notes after them."], "band_gap_eV": {"HSE06": 5.62, "DD-r²SCAN": 6.33, "HISS": 6.49, "r²SCAN": 4.47}, "level_above_valence_band_eV": {"HSE06": 3.98, "DD-r²SCAN": 4.23, "HISS": 4.43, "r²SCAN": 3.28}, "distance_between_the_minima_u½Å": {"HSE06": 1.74, "DD-r²SCAN": 1.76, "HISS": 1.7, "r²SCAN": 1.69}, "longest_move_of_an_atom_Å": {"HSE06": 0.12, "DD-r²SCAN": 0.13, "HISS": 0.12, "r²SCAN": 0.12}, "part_of_each_relaxation_energy_from_ions_beyond_the_cell_eV": 0.29, "states": [{"charge": -1, "net_spin_μB": 1, "structure_in_HSE06": "One W lies on a 7-fold site of Hf, with 7 O at 1.85 to 2.30 Å. One Sr lies on a 7-fold site of Hf, with 8 O at 2.25 to 3.06 Å. Those two atoms are 3.79 Å apart.", "relaxation_energy_eV": {"HSE06": 1.0, "DD-r²SCAN": 1.03, "HISS": 1.08, "r²SCAN": 0.91}, "phonon_energy_meV": {"HSE06": 45, "DD-r²SCAN": 46, "HISS": 49, "r²SCAN": 43}, "Huang_Rhys_factor": {"HSE06": 19.0, "DD-r²SCAN": 20.0, "HISS": 20.0, "r²SCAN": 18.0}}, {"charge": -2, "net_spin_μB": 2, "structure_in_HSE06": "One W lies on a 7-fold site of Hf, with 7 O at 1.97 to 2.32 Å. One Sr lies on a 7-fold site of Hf, with 8 O at 2.26 to 3.05 Å. Those two atoms are 3.82 Å apart.", "relaxation_energy_eV": {"HSE06": 1.0, "DD-r²SCAN": 1.04, "HISS": 1.1, "r²SCAN": 0.89}, "phonon_energy_meV": {"HSE06": 44, "DD-r²SCAN": 45, "HISS": 48, "r²SCAN": 43}, "Huang_Rhys_factor": {"HSE06": 19.0, "DD-r²SCAN": 20.0, "HISS": 20.0, "r²SCAN": 18.0}}], "electron_capture": {"reaction": "Sr_Hf–W_Hf(-1) + e⁻ → Sr_Hf–W_Hf(-2)", "centre": "repulsive", "energy_released_eV": {"HSE06": 1.64, "DD-r²SCAN": 2.1, "HISS": 2.07, "r²SCAN": 1.19}, "barrier_on_the_curves_eV": {"r²SCAN": 0.03}, "Marcus's_barrier_eV": {"HSE06": 0.1, "DD-r²SCAN": 0.27, "HISS": 0.22, "r²SCAN": 0.02}, "emitted_light_eV": {"HSE06": 0.65, "DD-r²SCAN": 1.06, "HISS": 0.97, "r²SCAN": 0.3}, "its_width_at_0_K_eV": {"DD-r²SCAN": 0.56, "HISS": 0.59}, "absorbed_light_that_frees_the_carrier_eV": {"HSE06": 2.64, "DD-r²SCAN": 3.14, "HISS": 3.15, "r²SCAN": 2.1}, "direct_multiphonon_cross_section_at_300_K_cm²": {"HSE06": 7.6e-19, "DD-r²SCAN": 1.9e-20, "HISS": 7.1e-20, "r²SCAN": 4.9e-18}, "its_range_among_the_hybrids_in_decades": 1.6, "in_HSE06": {"coupling_eV_per_u½Å": 0.0082, "coupling_taken_at": "Sr_Hf–W_Hf(-2)", "Sommerfeld_factor_at_300_K": 0.015, "coefficient_at_300_K_cm³_per_s": 6.6e-12, "cross_section_cm²": {"150 K": 1.5e-19, "450 K": 2e-18}, "its_activation_energy_near_300_K_eV": 0.06}}, "hole_capture": {"reaction": "Sr_Hf–W_Hf(-2) + h⁺ → Sr_Hf–W_Hf(-1)", "centre": "attractive", "energy_released_eV": {"HSE06": 3.98, "DD-r²SCAN": 4.23, "HISS": 4.43, "r²SCAN": 3.28}, "barrier_rests_on_an_extended_curve_in": "HSE06, DD-r²SCAN, HISS and r²SCAN", "barrier_on_the_curves_eV": {"HSE06": "over 2.5", "DD-r²SCAN": "over 2.5", "HISS": "over 2.5"}, "Marcus's_barrier_eV": {"HSE06": 2.23, "DD-r²SCAN": 2.46, "HISS": "over 2.5", "r²SCAN": 1.58}, "emitted_light_eV": {"HSE06": 2.98, "DD-r²SCAN": 3.2, "HISS": 3.34, "r²SCAN": 2.37}, "its_width_at_0_K_eV": {"HSE06": 0.55, "DD-r²SCAN": 0.56, "HISS": 0.58, "r²SCAN": 0.52}, "absorbed_light_that_frees_the_carrier_eV": {"HSE06": 4.97, "DD-r²SCAN": 5.27, "HISS": 5.53, "r²SCAN": 4.17}, "doubts_on_the_cross_section": "In HSE06 the capture releases over three times its relaxation energy, where one vibration gives far too little, and other routes usually take over. An attractive centre often captures much faster through its hydrogen-like states.", "direct_multiphonon_cross_section_at_300_K_cm²": {"HSE06": "under 1e-24", "DD-r²SCAN": "under 1e-24", "HISS": "under 1e-24", "r²SCAN": "under 1e-24"}, "in_HSE06": {"coupling_eV_per_u½Å": 0.0018, "coupling_taken_at": "Sr_Hf–W_Hf(-1)", "Sommerfeld_factor_at_300_K": 18.0}}, "agreement_between_methods": {"the_level_lies": {"in the gap's upper half": "HSE06, DD-r²SCAN, HISS and r²SCAN"}, "the_lower_barrier_on_the_curves_is": {"the electron's": "HSE06, DD-r²SCAN, HISS and r²SCAN"}, "the_electron's_capture_is": {"inverted": "HSE06, DD-r²SCAN, HISS and r²SCAN"}, "the_hole's_capture_is": {"inverted": "HSE06, DD-r²SCAN, HISS and r²SCAN"}, "range_of_λ_among_the_hybrids_as_percent_of_its_mean": 9}, "atoms_in_HSE06": {"orbital_that_takes_the_carrier": "By Löwdin's projections at x = 0.5 and one k-point, which can make like atoms differ, it has 67% on W1 (mostly d) and 7% on O1 (mostly p), and 1% on the half of the atoms that is furthest from the defect.", "bonds_and_near_distances_that_change_most_Å_from_-1_to_-2": ["Zr2–O1 2.175 → 2.043", "Hf1–O3 2.357 → 2.236", "O1–W1 1.851 → 1.965", "Zr2–O13 2.230 → 2.315", "O2–W1 1.952 → 2.027", "Zr1–O4 2.179 → 2.108"], "columns": "atom | place at x = 0, in Å from the defect's middle | move to x = 1, in Å | moments at x = 0 and 1, in μB | Bader charges likewise", "nearest_atoms": ["W1 | 1.37 1.30 -0.02 | 0.02 0.04 0.01 | 0.74 1.50 | 2.86 2.48", "Sr1 | -1.37 -1.30 0.02 | 0.00 0.00 0.01 | 0.00 0.01 | 1.60 1.59", "O1 | 0.57 -0.10 -0.92 | -0.01 -0.11 0.03 | 0.06 0.09 | -1.24 -1.31", "O2 | 1.80 0.36 1.63 | 0.06 -0.07 0.02 | 0.01 0.03 | -1.30 -1.34", "O3 | 2.30 2.58 -1.26 | 0.08 0.09 0.00 | 0.02 0.05 | -1.32 -1.35", "O4 | 3.08 0.37 -0.67 | 0.02 -0.04 -0.09 | 0.02 0.04 | -1.32 -1.34", "O5 | 0.00 2.24 1.21 | -0.06 0.02 0.01 | 0.03 0.05 | -1.34 -1.36", "O6 | 2.57 2.68 1.22 | -0.02 0.01 0.02 | 0.02 0.03 | -1.37 -1.37", "O7 | -2.35 0.49 -0.93 | 0.01 0.01 0.01 | 0.00 0.00 | -1.35 -1.35", "O8 | -0.26 2.31 -1.27 | 0.01 0.01 -0.04 | 0.00 0.02 | -1.35 -1.36", "O9 | -2.84 -2.52 1.36 | 0.00 0.00 0.01 | 0.00 0.00 | -1.37 -1.37", "O10 | -0.72 -0.37 2.14 | 0.00 0.00 0.02 | 0.00 0.00 | -1.33 -1.34", "O11 | -0.11 -2.84 -1.37 | -0.01 -0.04 0.01 | 0.00 0.00 | -1.39 -1.39", "O12 | 0.01 -2.83 1.35 | 0.00 0.00 0.01 | 0.00 0.00 | -1.37 -1.37", "Zr1 | 3.64 1.29 -2.57 | -0.02 0.00 0.01 | 0.01 0.02 | 2.73 2.73", "Hf1 | 3.98 3.68 -0.02 | -0.01 -0.01 -0.01 | 0.00 0.01 | 2.77 2.77", "Zr2 | 1.00 -1.40 -2.60 | -0.01 0.05 0.08 | 0.01 0.03 | 2.74 2.73", "O13 | 2.58 -2.39 -3.84 | 0.01 -0.01 0.00 | 0.00 0.00 | -1.39 -1.39"]}, "curves_in_HSE06": {"columns": "x | Q in u½Å | the cell's energy in eV above its own minimum, of Sr_Hf–W_Hf(-1) | of Sr_Hf–W_Hf(-2). Brackets mark a point that the curve leaves out, as one charge's electrons are changing their state there or before it, and a dash one that wasn't obtained.", "points": ["-1.80 | -3.14 | 2.608 | –", "-1.34 | -2.33 | 1.409 | –", "-0.89 | -1.55 | 0.608 | (2.378)", "-0.44 | -0.76 | 0.145 | 1.454", "0.00 | 0.00 | 0.000 | 0.709", "0.25 | 0.44 | 0.046 | 0.400", "0.50 | 0.87 | 0.181 | 0.178", "0.75 | 1.31 | 0.403 | 0.044", "1.00 | 1.74 | 0.710 | 0.000", "1.44 | 2.51 | 1.456 | 0.141", "1.91 | 3.33 | 2.531 | 0.602", "2.39 | 4.16 | 3.914 | 1.403", "2.89 | 5.03 | (5.597) | 2.606"]}, "host_crystal": {"primitive_cell_Å": ["0.0000 5.0511 0.0000", "-0.0077 0.0000 5.0781", "5.2654 0.0000 -0.0080"], "supercell_matrix": [[-2, 1, -1], [1, -2, -1], [-1, -2, 1]], "nearest_image_Å": 12.5, "means_over_directions_in_r²SCAN": {"optical_permittivity": 4.88, "static_permittivity": 23.6, "mean_longitudinal_optical_phonon_meV": 83}, "masses_of_one_band_and_valley_in_HSE06": {"electron": {"density_of_states": 1.8, "harmonic_mean": 1.8}, "hole": {"density_of_states": 2.5, "harmonic_mean": 1.7}}}, "notes_on_the_results": {"notes_with_values_in_HSE06_unless_they_name_another_method": ["This Sr_Hf–W_Hf(-2) lies 0.06 eV above the lowest that was found at that charge, and so is metastable. The level between the two charges' lowest states is at 3.92 eV from the valence band's edge."]}, "run_times": ["HSE06 relaxation and search for lower electronic states in our DFT code, 4 runs (144 atoms): 36 to 54 s each on one H100.", "HSE06 in our DFT code: both charges' relaxations, the points of both curves, and the searches for lower electronic states (144 atoms): 337 s on one H100.", "HSE06 relaxation of the perfect supercell, and band edges in the primitive cell, in our DFT code (144 atoms): 24 s on one H200.", "HSE06 electron–phonon couplings with the band edges in our DFT code (144 atoms): 218 s on one H100.", "DD-r²SCAN in our DFT code: both charges' relaxations, the points of both curves, and the searches for lower electronic states (144 atoms): 410 s on one H100.", "DD-r²SCAN relaxation of the perfect supercell, and band edges in the primitive cell, in our DFT code (144 atoms): 24 s on one H200.", "HISS in our DFT code: both charges' relaxations, the points of both curves, and the searches for lower electronic states (144 atoms): 485 s on one H100.", "HISS relaxation of the perfect supercell, and band edges in the primitive cell, in our DFT code (144 atoms): 34 s on one H200.", "r²SCAN in our DFT code: both charges' relaxations, the points of both curves, and the searches for lower electronic states (144 atoms): 1,108 s on 32 vCPUs (Intel Xeon 6975P-C).", "r²SCAN relaxation of the perfect supercell, and band edges in the primitive cell, in our DFT code (144 atoms): 17 s on 32 vCPUs (AMD EPYC)."]}